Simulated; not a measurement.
{"formula": "Tl6TaCl12", "space_group": "R-3", "property": "orbital make-up of the electronic states", "method": {"name": "r²SCAN+rVV10, with Löwdin's projections of the states", "program": "our DFT code", "known_error": "In our tests on 61 crystals, our DFT code and VASP agreed within 0.05 eV on a centre and 1 point on a share nine times in ten, but another choice of orbitals often changes a share by 10 to 60% of itself, and typically moves a centre by 0.1 eV, or by 0.3 for an early metal's d and 0.7 for a metal's p."}, "notes": ["Our DFT code projects the states on free atoms' orbitals, made orthogonal by Löwdin's method, and our own script averages over energy, so counts and shares are approximate.", "A shell's centre is the mean energy of the middle 80% of its filled states, over all its element's atoms, and its marks are the means around their 10% and 90% points. Its count includes its share of the bonds, so a formally empty shell has one too.", "Energies are from the Fermi level, and states are counted down to −17 eV. A shell may have gaps between its marks, so its centre is a mean and needn't be a level. Weight in a distant band can pull a mark far out, and the centre too.", "Densities of states are of both spins, and are converged to about 5%, except beside narrow peaks and in dips. Those at the Fermi level are averaged over about 0.1 eV, so beside a steep edge they take in its tail.", "The rest of the states lies in shells that aren't named, such as most elements' outer s, or in no orbital, as between the atoms. Most metals' empty p shells aren't projected on, so their neighbours' counts and shares take in part of that weight.", "These states are calculated without spin–orbit coupling, which would split Ta 5d and Tl 6p.", "The remaining notes are on the crystal's structure and ground state.", "Without a U, r²SCAN+rVV10 can turn an insulating oxide or halide with moments into a metal.", "r²SCAN+rVV10 can give a metal moments that are too large, or that the real one lacks, and can choose the wrong order."], "caution": "The crystal's structure or ground state is in some doubt; see the notes after the results.", "values": {"filled_shells": {"Tl 6s": {"electrons_per_atom": 1.9, "centre_eV": -3.18, "lower_mark_eV": -5.0, "upper_mark_eV": -0.2}, "Tl 6p": {"electrons_per_atom": 0.8, "centre_eV": null, "lower_mark_eV": null, "upper_mark_eV": -1.0}, "Ta 5d": {"electrons_per_atom": 3.3, "centre_eV": null, "lower_mark_eV": null, "upper_mark_eV": -2.9}, "Cl 3p": {"electrons_per_atom": 5.3, "centre_eV": -2.46, "lower_mark_eV": -4.6, "upper_mark_eV": -0.8}}, "states_at_the_fermi_level_per_eV_per_atom": 0.58, "mean_states_per_eV_per_atom_in_ranges_from_the_fermi_level": {"−1.5 to 0 eV": 0.6, "−0.3 to 0 eV": 0.9, "0 to 0.3 eV": 0.19, "0 to 1.5 eV": 0.038}, "shares_at_the_fermi_level_percent": {"Cl 3p": 58, "Tl 6s": 34, "Tl 6p": 5, "Ta 5d": 1, "the rest": 1}, "states_at_the_fermi_level_per_eV_per_atom_of_its_element": {"Tl 6s": 0.64, "Tl 6p": 0.099, "Ta 5d": 0.13, "Cl 3p": 0.53}}, "structure": {"cell": {"a": 12.945, "c": 11.967}, "sites": [["Tl", "18f", 0.044, 0.2691, 0.6191], ["Ta", "3a", 0, 0, 0], ["Cl", "18f", 0.0355, 0.2045, 0.377], ["Cl", "18f", 0.0677, 0.1714, 0.8868]], "relaxed_in": "r²SCAN+rVV10", "starting_structure": "a calculated one from the Alexandria database"}, "ground_state": {"method": "r²SCAN+rVV10", "program": "our DFT code", "energy_above_hull_meV_per_atom": 106, "magnetic_order": "ferromagnetic", "kind_of_order_is_decided_in_this_method": false}, "notes_on_the_results": {"notes": ["Part of Tl 6p lies far down, among the s bands, which pull its lower mark down to −14.5 eV, and can pull its centre too, which comes out at −4.86 eV, so neither is given as a value.", "Part of Ta 5d lies far down, among the s bands, which pull its lower mark down to −13.1 eV, and can pull its centre too, which comes out at −5.02 eV, so neither is given as a value.", "Within 1.5 eV of the Fermi level the density of states, per eV and atom and averaged over about 0.1 eV, is highest (1.13) at the lower end of that range. Within 1.5 eV of the Fermi level it is lowest (0.000) at +1.00 eV.", "The remaining notes are on the crystal's structure and ground state.", "The crystal's relaxation moved far from the starting structure.", "The magnetic order is undecided, since no order with opposed spins was tried.", "The ground state's Fermi level lies about 0.2 eV below a gap of about 1.7 eV, with 1 hole between them for every 19 atoms."]}, "run_times": {"this_property": ["Our DFT code, r²SCAN+rVV10 single point with density of states, 2 runs (19 atoms, 8×8×8 k-mesh for the density of states, spin-polarised): 2.9 min (5×5×5 k-mesh) and 7.3 min (7×7×7 k-mesh) on 16 vCPUs (Intel Xeon)."]}}